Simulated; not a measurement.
{"formula": "BaCo2In9", "space_group": "P6/mmm", "property": "optical response and colour of a metal", "method": {"name": "r²SCAN", "program": "dft", "known_error": "In our tests on 21 metals, its reflectance near 633 nm missed the measured one by 4 percentage points in the median, but by 19 to 28 in copper, TiN and AuAl₂, and in an earlier test by 38 in VN."}, "notes": ["The spectrum is that of independent particles, without local fields or spin–orbit coupling. The free electrons' damping isn't calculated, but taken as 0.1 eV. The transitions between bands are smeared by 0.1 eV, and their lifetimes, which would smooth peaks and dips, are left out.", "A reflectance is a flat surface's at normal incidence, and the colour is that of its mirror reflection in daylight. They and ε are means over polarisations. The film is free-standing and has that mean ε, and the sunlight is AM1.5G. The sphere is far smaller than the wavelength, and a value for a range is a mean over photon energy. The dip is the lowest clear local minimum from 390 to 750 nm, and its place is only rough.", "The lowest plasmon is taken as the first energy at which ε₁ rises through zero with an ε₂ under 2, or under 5 if that zero is sharp. The strongest peak of energy loss can lie far higher. Over 8 eV ε₁ often grazes zero, so the plasmon can be many eV wide, and another zero could have counted. Its energy hasn't been tested against measurement.", "The remaining notes are on the crystal's structure and ground state.", "r²SCAN puts the magnetic metals Cr, Fe and Co too low in energy beside many of their compounds, so one that has been made can seem unstable, most of all where that element is among its competing phases."], "values": {"unscreened_plasma_energy_of_free_electrons_eV": 2.82, "least_unscreened_plasma_energy_over_polarisations_eV": 2.58, "polarisation_of_plasmon_and_onset": "along c", "lowest_plasmon_eV": 11.62, "interband_onset_eV": null, "reflectance_percent": {"450 nm": 63, "550 nm": 59, "633 nm": 61, "650 nm": 62}, "permittivity_at_633_nm": {"ε1": -1.8, "ε2": 27}, "dip_in_reflectance": {"wavelength_nm": 550, "reflectance_percent": 59}, "interband_ε2": {"0.5 eV": 8.6, "0.75 eV": 31, "1 eV": 46, "1.25 eV": 60, "1.5 eV": 42, "2 eV": 27, "3 eV": 19, "5 eV": 5.4}, "plasmonic_quality_−ε1/ε2_at_633_nm": 0.06, "colour_CIELAB": {"L*": 82, "a*": 2, "b*": -3, "C*": 3}, "sunlight_absorbed_by_an_opaque_piece_percent": 38, "daylight_through_a_10_nm_film_percent": 16, "width_of_hyperbolic_range_eV": 0.0, "absorption_of_a_small_sphere_in_water_um2_per_um3": {"400 to 700 nm": 10, "700 to 1350 nm": 2.8}, "mean_interband_ε2_from_800_to_2500_nm": 41}, "structure": {"cell": {"a": 8.693, "c": 4.307}, "sites": [["Ba", "1a", 0, 0, 0], ["Co", "2c", "1/3", "2/3", 0], ["In", "3f", 0.5, 0, 0], ["In", "6m", 0.2105, 0.421, 0.5]], "relaxed_in": "r²SCAN", "starting_structure": "a calculated one, made by putting other elements into a structure from the Materials Project or the Crystallography Open Database and relaxing it with the learned potential PET-OMat"}, "ground_state": {"method": "r²SCAN", "program": "dft", "energy_above_hull_meV_per_atom": 15, "magnetic_order": "none"}, "notes_on_the_results": {"notes": ["The free electrons' plasma energy is 2.82 eV (2.6 across c and 3.2 along c). The plasmon is given for light polarised along c, where the crystal conducts best. That polarisation's ε₁ first rises through zero at 0.46 eV, but with an ε₂ of 19 that is too damped to count as a plasmon. The lowest zero that is sharp, or has little loss, is the plasmon at 11.62 eV.", "Up to 8 eV, the mean ε₂ of the transitions between bands has a local peak of 60 at 1.2 eV. For light polarised along c, the ε₂ of the transitions between bands is already over 1 at 0.3 eV, the lowest energy that is looked at, so no onset is given. A clear window, in which it stays under 1 just above the plasmon, is looked for only where the plasmon lies under 5 eV.", "At 633 nm, by axis, ε is −8.4 + 28i across c and 11 + 27i along c. Depending on the polarisation, it reflects 65% across c and 54% along c, a contrast of 11 points.", "The absorption of a small sphere of it in water has no strong, clear peak between 0.5 and 5 eV, but rises to 74 μm² per μm³ by 5 eV. The sphere's plasmon needs ε₁ near −3.5 and a small ε₂.", "From 1.38 eV to 2.48 eV, ε₁ is negative for one polarisation and positive for another, and that is the widest of several such stretches. But to count as hyperbolic it has to be larger in size than ε₂ in both, and no such range is 0.05 eV wide. Within that stretch it comes nearest at 1.88 eV, where ε is −9.7 + 31i across c and 9.8 + 26i along c."]}, "run_times": {"this_property": ["r²SCAN single point with independent-particle optics (12 atoms, 250 k-points, 175 bands, k·p interpolation between the k-points): 2.3 min on 4 vCPUs (AMD EPYC)."]}}